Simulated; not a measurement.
{"formula": "KNpO2(CO3)", "space_group": "P6_3/mmc", "property": "orbital make-up of the electronic states", "method": {"name": "r²SCAN+U (U = 1 eV on Np), with Löwdin's projections of the states", "program": "dft", "known_error": "We haven't tested it with a U on an f shell, and without a U another choice of orbitals often changes a share by 10 to 60% of itself, and typically moves a centre by 0.1 eV, or by 0.3 for an early metal's d and 0.7 for a metal's p."}, "notes": ["The DFT code projects the states on free atoms' orbitals, made orthogonal by Löwdin's method, and our own script averages over energy, so counts and shares are approximate.", "A shell's centre is the mean energy of the middle 80% of its filled states, over all its element's atoms, and its marks are the means around their 10% and 90% points. Its count includes its share of the bonds, so a formally empty shell has one too.", "What a shell has below the lowest energy that is counted, as in the 2s bands of N, O and F, is left out, so its count can be short.", "Energies are from the valence-band top, and states are counted down to −12 eV, or −17 for K 3p. A shell may have gaps between its marks, so its centre is a mean and needn't be a level. Weight in a distant band can pull a mark far out, and the centre too.", "The U lowers the filled states of the shell that it acts on and raises the empty ones, so these figures depend on its size.", "In reality the 5f states of Np are much changed by spin–orbit coupling and by correlation, which are left out, so their figures are only a rough guide.", "The shares of the highest filled and the lowest empty state are means over any states that are degenerate with them. Those within 0.3 eV can differ, since a flatter band nearby can outweigh that state.", "Most metals' empty p shells aren't projected on, so their neighbours' counts and shares take in part of that weight.", "The d shell of Np is wide enough to take in part of the neighbours' states, so its weight in the filled states can be too high.", "The remaining notes are on the crystal's structure and ground state.", "The ground state's moments on neptunium are the spins alone, without the orbital moments that spin–orbit coupling brings. The real moments on neptunium, and their order, may be quite different, or they may vanish.", "r²SCAN+U can choose the wrong magnetic order, or give one to a crystal that really has none."], "caution": "The crystal's structure or ground state is in some doubt; see the notes after the results.", "structure": {"cell": {"a": 5.117, "c": 10.021}, "sites": [["K", "2a", 0, 0, 0], ["Np", "2c", "1/3", "2/3", 0.25], ["C", "2d", "1/3", "2/3", 0.75], ["O", "4f", "1/3", "2/3", 0.0689], ["O", "6h", 0.8115, 0.623, 0.25]], "relaxed_in": "r²SCAN+U (U = 1 eV on Np)", "starting_structure": "a calculated one, made by putting other elements into a structure from the Materials Project or the Crystallography Open Database and relaxing it with the learned potential PET-OMat"}, "values": {"filled_shells": {"K 3p": {"electrons_per_atom": 6.0, "centre_eV": -12.79, "lower_mark_eV": -12.9, "upper_mark_eV": -12.6}, "Np 6d": {"electrons_per_atom": 1.5, "centre_eV": -4.23, "lower_mark_eV": -7.8, "upper_mark_eV": -3.0}, "Np 5f": {"electrons_per_atom": 3.9, "centre_eV": -1.25, "lower_mark_eV": -3.3, "upper_mark_eV": -0.2}, "C 2p": {"electrons_per_atom": 1.4, "centre_eV": -7.48, "lower_mark_eV": -8.0, "upper_mark_eV": -7.0}, "O 2p": {"electrons_per_atom": 4.5, "centre_eV": -4.01, "lower_mark_eV": -7.9, "upper_mark_eV": -2.6}}, "shares_within_0.3_eV_of_the_valence_band_top_percent": {"Np 5f": 97, "O 2p": 3}, "shares_within_0.3_eV_of_the_conduction_band_bottom_percent": {"Np 5f": 99, "O 2p": 1}, "shares_of_the_highest_filled_state_percent": {"Np 5f": 90, "O 2p": 10}, "shares_of_the_lowest_empty_state_percent": {"Np 5f": 99}}, "ground_state": {"method": "r²SCAN+U", "program": "dft", "energy_above_hull_meV_per_atom": 0, "magnetic_order": "antiferromagnetic", "kind_of_order_is_decided_in_this_method": false}, "notes_on_the_results": {"notes": ["The highest energy at which K 3p holds most of the states is −12.46 eV, and the next band begins 2.40 eV above that.", "The remaining notes are on the crystal's structure and ground state.", "The magnetic order is undecided, since the lowest states are too close to rank with confidence.", "An order of the f orbitals strains the crystal by up to 0.3% and shifts atoms by up to 0.02 Å, which is averaged out in the structure that is given.", "The electrons with a U may settle in several states, and this is the lowest that a search found in this cell."]}, "run_times": {"this_property": ["r²SCAN+U single point with density of states (16 atoms, 108 k-points, 1,014-point k-mesh for the density of states, spin-polarised): 84 s on 16 vCPUs (AMD EPYC)."]}}